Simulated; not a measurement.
{"formula": "CoHf4S8", "space_group": "C2/m", "property": "relaxed structure and formation energy", "method": {"name": "r²SCAN", "program": "dft", "known_error": "On magnetic metals in our tests, it missed measured formation enthalpies by 0.08 eV per atom and volumes by 2% on average. Its competing phases and elements may have used any of our builds. Put on one zero, their energies agreed within 0.13 meV per atom in nine of ten, but about one magnetic run in fifty ended in another state."}, "notes": ["A learned potential took the relaxation's first steps, and DFT finished it. No distortion of lower symmetry was looked for, except any that an order of spins or orbitals brings, so the crystal may be unstable against one.", "The values with spin–orbit coupling rest on a further run, with no atom moved and the spins started along c. All the others leave it out.", "The hull is built from a list of measured and predicted phases of these elements, in the same method. Most of those were relaxed by a learned potential and then loosely by DFT, which in a few left the potential's cell as it was.", "In our tests the cohesive energies of 22 transition metals missed by 0.4 eV per atom on average, and a compound carries its elements' errors in proportion.", "The states at the Fermi level are averaged over about 0.1 eV.", "A label such as Hf1 counts that element's sites, in the structure's order.", "Our list of phases has no other structure of this formula, so none was compared.", "Without a U, r²SCAN can turn an insulating sulfide or selenide with moments into a metal, as r²SCAN did GaV₄S₈ in our tests, though most such metals had no gap in HSE06 either.", "r²SCAN can give a metal moments that are too large, or that the real one lacks, and can choose the wrong order.", "r²SCAN puts the magnetic metals Cr, Fe and Co too low in energy beside many of their compounds, so this crystal's energy above the hull may be too high."], "caution": "Some of these results are doubtful; see the notes after them.", "structure": {"cell": {"a": 11.635, "b": 7.2, "c": 8.514, "beta": 132.97}, "sites": [["Co", "2a", 0, 0, 0], ["Hf", "4h", 0, 0.2549, 0.5], ["Hf", "4i", 0.2579, 0, 0.0033], ["S", "4i", 0.037, 0, 0.3273], ["S", "4i", 0.4535, 0, 0.6638], ["S", "8j", 0.2043, 0.244, 0.1657]], "relaxed_in": "r²SCAN", "before_relaxation": {"source": "a guess, made by putting other elements into another crystal's structure, and relaxing or resizing it with learned potentials", "space_group": "C2/m", "cell": {"a": 11.577, "b": 7.196, "c": 8.488, "beta": 132.79}, "sites": [["Co", "2a", 0, 0, 0], ["Hf", "4h", 0, 0.2558, 0.5], ["Hf", "4i", 0.2574, 0, 0.0041], ["S", "4i", 0.0369, 0, 0.3277], ["S", "4i", 0.4538, 0, 0.664], ["S", "8j", 0.2051, 0.2449, 0.1666]]}}, "values": {"formation_energy_eV_per_atom": -1.621, "energy_above_hull_meV_per_atom": 45, "cohesive_energy_eV_per_atom": 5.76, "band_gap_eV": 0.0, "states_at_fermi_level_per_eV_per_atom": 0.3, "unenhanced_sommerfeld_coefficient_mJ_per_K2_per_mol_of_atoms": 0.71, "density_g_per_cm3": 6.55, "volume_Å3_per_atom": 20.07, "magnetic_order": "ferromagnetic", "kind_of_order_is_decided_in_this_method": false, "net_moment_μB_per_formula_unit": 1.81, "formation_energy_with_spin_orbit_eV_per_atom": -1.618, "band_gap_with_spin_orbit_eV": 0.0, "states_at_fermi_level_with_spin_orbit_per_eV_per_atom": 0.3, "dimensions_of_bonding": 3, "is_polar": false, "nearest_neighbours_Å": {"Co–S": 2.48, "Hf–S": 2.52}, "neighbours": {"Co": "6 S (4 at 2.48 and 2 at 2.51 Å) and 2 Hf at 2.98 Å [CoS₆ octahedron]", "Hf1": "6 S (2 at 2.53, 2 at 2.56 and 2 at 2.57 Å) [HfS₆ octahedron]", "Hf2": "6 S (1 at 2.52, 2 at 2.55 and 3 at 2.56 Å) and 1 Co at 2.98 Å [HfS₆ octahedron]", "S1": "1 Co at 2.51 Å and 3 Hf at 2.56 Å", "S2": "3 Hf (1 at 2.52 and 2 at 2.53 Å)", "S3": "1 Co at 2.48 Å and 3 Hf (1 at 2.55, 1 at 2.56 and 1 at 2.57 Å)"}, "shortest_distances_of_other_pairs_Å": {"Hf–Hf": 3.53}, "lowest_mixture_of_other_formulas": [{"formula": "HfS2", "space_group": "P-3m1", "share_of_atoms": 0.923, "formation_energy_eV_per_atom": -1.804, "structure_is_from": "the Materials Project"}, {"formula": "Co", "share_of_atoms": 0.077}], "energy_above_that_mixture_meV_per_atom": 45}, "notes_on_the_results": {"notes": ["Through its 6 S, Co shares faces with 2 Hf, and corners with 12 Hf. Through its 6 S, Hf1 shares edges with 6 Hf, and corners with 4 Co. Through its 6 S, Hf2 shares a face with 1 Co, edges with 6 Hf, and corners with 2 Co.", "The formation energy is relative to ferromagnetic fcc Co (lower in r²SCAN than its usual form), hcp Hf and orthorhombic S₈.", "The relaxed crystal is itself among the listed phases, one built by analogy with a form of CoTi₄S₈.", "The magnetic order is undecided, since the lowest states are too close to rank with confidence.", "Its Fermi level lies about 0.5 eV above a gap of about 0.4 eV, with 1 electron between them for every 13 atoms."]}, "run_times": {"relaxation_and_ground_state": ["The learned potential PET-OMat, first guess at the structure, which DFT may not use (13 atoms): 12 s on 4 vCPUs (AMD EPYC).", "r²SCAN single point (13 atoms, 32 k-points, spin-polarised): 18 s on 4 vCPUs (AMD EPYC).", "r²SCAN single point, 10 runs: from 8 s (13 atoms, 180 k-points, light settings) to 42 s (26 atoms, 180 k-points, spin-polarised) on 16 vCPUs, summing to 4.1 min.", "r²SCAN relaxation (13 atoms, 180 k-points, spin-polarised, 6 steps): 37 s on 16 vCPUs (AMD EPYC).", "r²SCAN single point with band energies (13 atoms, 360 k-points, bands at 258 k-points, spin-polarised): 62 s on 16 vCPUs (Intel Xeon).", "r²SCAN single point with density of states (13 atoms, 80 k-points, 640-point k-mesh for the density of states, spin-polarised): 20 s on 16 vCPUs (AMD EPYC).", "r²SCAN+SOC single point with density of states (13 atoms, 80 k-points, 640-point k-mesh for the density of states): 78 s on 16 vCPUs (AMD EPYC).", "Together these used 2.0 vCPU-hours."]}}